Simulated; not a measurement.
{"formula": "Nb2Co3Rh3", "space_group": "Pmmm", "property": "orbital make-up of the electronic states", "method": {"name": "r²SCAN, with Löwdin's projections of the states", "program": "our DFT code", "known_error": "In our tests on 61 crystals, our DFT code and VASP agreed within 0.05 eV on a centre and 1 point on a share nine times in ten, but another choice of orbitals often changes a share by 10 to 60% of itself, and typically moves a centre by 0.1 eV, or by 0.3 for an early metal's d and 0.7 for a metal's p."}, "notes": ["Our DFT code projects the states on free atoms' orbitals, made orthogonal by Löwdin's method, and our own script averages over energy, so counts and shares are approximate.", "A shell's centre is the mean energy of the middle 80% of its filled states, over all its element's atoms, and its marks are the means around their 10% and 90% points. Its count includes its share of the bonds, so a formally empty shell has one too.", "Energies are from the Fermi level, and states are counted down to −12 eV, or −17 for Nb 4d. A shell may have gaps between its marks, so its centre is a mean and needn't be a level. Weight in a distant band can pull a mark far out, and the centre too.", "Densities of states are of both spins, and are converged to about 5%, except beside narrow peaks and in dips. Those at the Fermi level are averaged over about 0.1 eV, so beside a steep edge they take in its tail.", "The rest of the states lies in shells that aren't named, such as most elements' outer s, or in no orbital, as between the atoms. Most metals' empty p shells aren't projected on, so their neighbours' counts and shares take in part of that weight.", "The remaining notes are on the crystal's structure and ground state.", "r²SCAN puts the magnetic metals Cr, Fe and Co too low in energy beside many of their compounds, so one that has been made can seem unstable, most of all where that element is among its competing phases.", "r²SCAN can give a metal moments that are too large, or that the real one lacks, and can choose the wrong order."], "structure": {"cell": {"a": 3.716, "b": 3.772, "c": 7.681}, "sites": [["Nb", "2q", 0, 0, 0.2436], ["Co", "1b", 0.5, 0, 0], ["Co", "1e", 0, 0.5, 0], ["Co", "1g", 0, 0.5, 0.5], ["Rh", "1d", 0.5, 0, 0.5], ["Rh", "2t", 0.5, 0.5, 0.2421]], "relaxed_in": "r²SCAN", "starting_structure": "a calculated one from the Alexandria database"}, "values": {"filled_shells": {"Nb 4d": {"electrons_per_atom": 4.2, "centre_eV": -3.27, "lower_mark_eV": -5.3, "upper_mark_eV": -0.9}, "Co 3d": {"electrons_per_atom": 7.7, "centre_eV": -2.15, "lower_mark_eV": -4.2, "upper_mark_eV": -0.6}, "Rh 4d": {"electrons_per_atom": 8.3, "centre_eV": -3.09, "lower_mark_eV": -5.0, "upper_mark_eV": -0.9}}, "states_at_the_fermi_level_per_eV_per_atom": 0.54, "mean_states_per_eV_per_atom_in_ranges_from_the_fermi_level": {"−1.5 to 0 eV": 1.29, "−0.3 to 0 eV": 0.76, "0 to 0.3 eV": 0.42, "0 to 1.5 eV": 0.73}, "shares_at_the_fermi_level_percent": {"Co 3d": 57, "Rh 4d": 20, "Nb 4d": 12, "the rest": 11}, "states_at_the_fermi_level_per_eV_per_atom_of_its_element": {"Nb 4d": 0.25, "Co 3d": 0.83, "Rh 4d": 0.29}}, "ground_state": {"method": "r²SCAN", "program": "our DFT code", "energy_above_hull_meV_per_atom": 28, "magnetic_order": "ferromagnetic"}, "notes_on_the_results": {"notes": ["Within 1.5 eV of the Fermi level the density of states, per eV and atom and averaged over about 0.1 eV, is highest (1.66) at −1.40 eV. Within 1.5 eV of the Fermi level it is lowest (0.32) at +0.35 eV."]}, "run_times": {"this_property": ["Our DFT code, r²SCAN single point with density of states (8 atoms, 500 k-points, 2,754-point k-mesh for the density of states, spin-polarised): 65 s on 16 vCPUs (AMD EPYC)."]}}